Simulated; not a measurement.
{"formula": "RbTlSrCl6", "space_group": "P-31c", "property": "orbital make-up of the electronic states", "method": {"name": "r²SCAN+rVV10, with Löwdin's projections of the states", "program": "our DFT code", "known_error": "In our tests on 61 crystals, our DFT code and VASP agreed within 0.05 eV on a centre and 1 point on a share nine times in ten, but another choice of orbitals often changes a share by 10 to 60% of itself, and typically moves a centre by 0.1 eV, or by 0.3 for an early metal's d and 0.7 for a metal's p."}, "notes": ["Our DFT code projects the states on free atoms' orbitals, made orthogonal by Löwdin's method, and our own script averages over energy, so counts and shares are approximate.", "A shell's centre is the mean energy of the middle 80% of its filled states, over all its element's atoms, and its marks are the means around their 10% and 90% points. Its count includes its share of the bonds, so a formally empty shell has one too.", "Energies are from the valence-band top, and states are counted down to −17 eV. A shell may have gaps between its marks, so its centre is a mean and needn't be a level. Weight in a distant band can pull a mark far out, and the centre too.", "The shares of the highest filled and the lowest empty state are means over any states that are degenerate with them. Those within 0.3 eV can differ, since a flatter band nearby can outweigh that state.", "The rest of the states lies in shells that aren't named, such as most elements' outer s, or in no orbital, as between the atoms. Most metals' empty p shells aren't projected on, so their neighbours' counts and shares take in part of that weight.", "The empty d shell of Sr is projected on for the shares, and not for the counts.", "The d shell of Sr is wide enough to take in part of the neighbours' states, so its weight in the filled states can be too high.", "These states are calculated without spin–orbit coupling, which would split Rb 4p and Tl 6p.", "The remaining notes are on the crystal's structure and ground state.", "The gap of a halide in r²SCAN+rVV10 is typically 25 to 35% too narrow, by our tests."], "structure": {"cell": {"a": 7.239, "c": 13.217}, "sites": [["Rb", "2b", 0, 0, 0], ["Tl", "2c", "1/3", "2/3", 0.25], ["Sr", "2d", "2/3", "1/3", 0.25], ["Cl", "12i", 0.0296, 0.387, 0.1347]], "relaxed_in": "r²SCAN+rVV10", "starting_structure": "a calculated one from the Alexandria database"}, "values": {"filled_shells": {"Rb 4p": {"electrons_per_atom": 6.0, "centre_eV": -7.97, "lower_mark_eV": -8.0, "upper_mark_eV": -7.9}, "Tl 6s": {"electrons_per_atom": 1.0, "centre_eV": -5.21, "lower_mark_eV": -12.2, "upper_mark_eV": -4.6}, "Tl 6p": {"electrons_per_atom": 1.3, "centre_eV": null, "lower_mark_eV": null, "upper_mark_eV": -1.9}, "Cl 3p": {"electrons_per_atom": 5.6, "centre_eV": -0.75, "lower_mark_eV": -2.2, "upper_mark_eV": -0.1}}, "shares_within_0.3_eV_of_the_valence_band_top_percent": {"Cl 3p": 97, "Sr 4d": 1, "the rest": 2}, "shares_within_0.3_eV_of_the_conduction_band_bottom_percent": {"Tl 6s": 46, "Cl 3p": 45, "Sr 4d": 3, "the rest": 6}, "shares_of_the_highest_filled_state_percent": {"Cl 3p": 98, "the rest": 1}, "shares_of_the_lowest_empty_state_percent": {"Tl 6s": 42, "Cl 3p": 39, "Sr 4d": 3, "the rest": 16}}, "ground_state": {"method": "r²SCAN+rVV10", "program": "our DFT code", "energy_above_hull_meV_per_atom": 55, "magnetic_order": "none"}, "notes_on_the_results": {"notes": ["Part of Tl 6p lies far down, among the s bands, which pull its lower mark down to −13.4 eV, and can pull its centre too, which comes out at −6.20 eV, so neither is given as a value.", "The highest energy at which Rb 4p holds most of the states is −7.94 eV, and the next band begins 3.25 eV above that."]}, "run_times": {"this_property": ["Our DFT code, r²SCAN+rVV10 single point with density of states, 2 runs (18 atoms, 48 k-points, 405-point k-mesh for the density of states): 40 to 44 s each on 16 vCPUs (Intel Xeon).", "Of these, the runs added for the analysis of the shells (methods run: r²SCAN+rVV10) used 12 vCPU-minutes.", "Of these, the runs added for the analysis of the band edges (methods run: r²SCAN+rVV10) used 11 vCPU-minutes.", "A calculation may also rest on runs that weren't added for it."]}}